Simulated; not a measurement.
{"formula": "C2H10CeCl3O3", "space_group": "P-1", "property": "magnetic ground state among collinear orders", "method": {"name": "r²SCAN+rVV10", "program": "dft", "known_error": "On compounds of Ce, Yb and the actinides in our tests, it told rightly whether a magnet has a net moment or is an antiferromagnet in 29 of 41, and gave moments to 30 of 43 that have no magnetic order. Its competing phases and elements may have used any of our builds. Put on one zero, their energies agreed within 0.13 meV per atom in nine of ten, but about one magnetic run in fifty ended in another state."}, "notes": ["The moments are spins alone, and a site's is that within a sphere whose radius is about 0.4 of its atom's shortest bond.", "r²SCAN leaves the 4f electron of trivalent Ce at the Fermi level, which can make an insulator a metal. A partly filled 4f shell has several states in r²SCAN, and a calculation can end in one that is up to 0.1 eV per atom above the lowest.", "This is the lowest state found from 17 collinear starts.", "The moment on Ce is the spin alone, without the orbital moment, which opposes the spin and is usually larger."], "caution": "Some of these results are doubtful; see the notes after them.", "values": {"magnetic_order": "ferromagnetic", "kind_of_order_is_decided_in_this_method": false, "net_moment_μB_per_formula_unit": 1.0, "magnetisation_T": 0.053, "site_moments_μB": {"Ce": 0.96}}, "structure": {"cell": {"a": 6.718, "b": 8.518, "c": 8.918, "alpha": 106.4, "beta": 109.27, "gamma": 99.84}, "sites": [["Ce", "2i", 0.0123, 0.2873, 0.1063], ["H", "2i", 0.0556, 0.9793, 0.3446], ["H", "2i", 0.1212, 0.8195, 0.5678], ["H", "2i", 0.2934, 0.5997, 0.7276], ["H", "2i", 0.2857, 0.6904, 0.5139], ["H", "2i", 0.2585, 0.1134, 0.5519], ["H", "2i", 0.3328, 0.3144, 0.4526], ["H", "2i", 0.3388, 0.0133, 0.3848], ["H", "2i", 0.4058, 0.8762, 0.7061], ["H", "2i", 0.4051, 0.6907, 0.1558], ["H", "2i", 0.4952, 0.8233, 0.0843], ["C", "2i", 0.2178, 0.0724, 0.415], ["C", "2i", 0.2573, 0.7709, 0.6192], ["O", "2i", 0.1929, 0.6698, 0.7092], ["O", "2i", 0.2122, 0.2168, 0.3629], ["O", "2i", 0.37, 0.7777, 0.1079], ["Cl", "2i", 0.0657, 0.384, 0.838], ["Cl", "2i", 0.2358, 0.0593, 0.9715], ["Cl", "2i", 0.4491, 0.5153, 0.2868]], "relaxed_in": "r²SCAN+rVV10", "starting_structure": "a measured one from the Crystallography Open Database"}, "ground_state": {"method": "r²SCAN+rVV10", "program": "dft", "energy_above_hull_meV_per_atom": 81}, "notes_on_the_results": {"notes": ["The lowest orders that were compared lie within 1 meV per magnetic atom of each other, so in this method the crystal would order only below about 10 K, if at all, unless other pairs of spins couple more strongly.", "The magnetic order is undecided, since the lowest states are too close to rank with confidence. One of them has opposed spins and no net moment, and the values are for another.", "Beside the open 4f shell of trivalent Ce, the gap in r²SCAN+rVV10 usually opens at the 4f levels, and one of this size was typically a third of HSE06's in our tests."]}}